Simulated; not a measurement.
{"formula": "LiAgIn2Se4", "space_group": "I-4", "property": "band gap under pressure", "method": {"name": "r²SCAN+rVV10, from cells of slightly less and more volume with the shape and atoms relaxed, at 0 K", "program": "dft", "known_error": "In our tests of r²SCAN on nine mostly stiff crystals without moments, the gap's dE/d ln V was on average 1.0 eV from the measured one and its dE/dP 7 meV per GPa, though a soft crystal's error per GPa can be many times that."}, "notes": ["The remaining notes are on the crystal's structure and ground state.", "r²SCAN+rVV10 puts Cu's and Ag's filled d levels too high, so such a compound's gap is typically 0.6 to 1.1 eV too narrow, and can close."], "structure": {"cell": {"a": 6.04, "c": 11.713}, "sites": [["Li", "2a", 0, 0, 0], ["Ag", "2c", 0, 0.5, 0.25], ["In", "2b", 0, 0, 0.5], ["In", "2d", 0, 0.5, 0.75], ["Se", "8g", 0.2421, 0.2489, 0.8789]], "relaxed_in": "r²SCAN+rVV10", "starting_structure": "a calculated one, made by putting other elements into a structure from the Materials Project or the Crystallography Open Database and relaxing it with the learned potential PET-OMat"}, "values": {"gap_slope_with_pressure_meV_per_GPa": 53.2, "gap_slope_with_log_volume_eV": -2.29, "least_direct_gap_slope_with_log_volume_eV": -2.29, "hydrostatic_bulk_modulus_GPa": 43.1}, "ground_state": {"method": "r²SCAN+rVV10", "program": "dft", "energy_above_hull_meV_per_atom": 0, "band_gap_eV": 1.27, "magnetic_order": "none"}, "notes_on_the_results": {"notes": ["With 2% less and more volume (steps of 0.02 in ln V), and the shape and atoms relaxed, the pressure changes by +0.90 and −0.83 GPa, which is a bulk modulus of 43.1 GPa. Each 1% of volume changes a by 0.36% and c by 0.27%.", "The r²SCAN+rVV10 gap changes by +46 meV when squeezed and by −46 meV when stretched, so dE/d ln V is −2.29 eV and dE/dP is 53.2 meV per GPa.", "The gap stays direct, so the least direct gap has nearly the same slope."]}, "run_times": {"this_property": ["r²SCAN+rVV10 relaxation in a fixed cell, 5 runs (8 atoms, 200 k-points): from 4 s (1 step) to 23 s (3 steps) on 16 vCPUs, summing to 56 s.", "r²SCAN+rVV10 single point with band energies, 3 runs (8 atoms, 4×4×4 k-mesh, bands at 44 k-points): 7 to 20 s each on 4 vCPUs, summing to 34 s.", "Together these used 17 vCPU-minutes."]}}